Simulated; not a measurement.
{"material": "amorphous ZrO₂", "defect": "Sr in place of Zr", "method": "These results are calculated by density functional theory, in the hybrid HSE06 unless a key names another functional. The film is modelled by 6 periodic cells, with no surface, which were chosen from 12 for a low energy and a wide gap. First the learned potential PET-MAD-S 1.6 quenched them from the melt at about 70 K/ps, with springs to keep hot anions from pairing. r²SCAN then aged each by keeping whichever of over 100 local disturbances lowered it, and r²SCAN+rVV10 relaxed it to zero stress. Plain r²SCAN then relaxed its atoms once more. Each site is a random Zr atom of a cell. The film only relaxes about the defect, and isn't melted or annealed with it, so an impurity that was there during growth may be bonded otherwise. Our plane-wave PAW DFT code relaxed each charge at fixed volume and spin, first in r²SCAN (500 eV) from distorted starts and from the neighbouring charges' structures, and then in HSE06 (450 eV) from the best of those, at Γ. Spin–orbit coupling and zero-point motion are left out. Charged cells have Kumagai and Oba's correction, and vertical levels that of Gake et al., both in our own code, with the film's dielectric constants from perturbation theory in r²SCAN, at Γ in one to three of its cells.", "known_error": "In our tests, mostly on vacancies, H and main-group guests in oxides and nitrides, a site's thermodynamic level in HSE06 moved by 0.05 eV in VASP at the same structures (root mean square), by 0.2 in a cell four times as large, and by 0.2 with 60% more starts, which moved a mean of six sites by 0.1. Most hardly moved, and a few by 1 eV or more. Those starts moved HSE06's vertical levels by 0.4 eV, and formation energies in both HSE06 and r²SCAN by 0.2, apart from two sites in Si₃N₄. Where we compared them, HSE06's gaps of such cells lay from about 1.5 eV under measured ones (SiO₂ and AlN) to about 1 over (Nb₂O₅), so whether a level near an edge is in a real film's gap isn't settled.", "check_against_measurements": "In HSE06, eleven vertical levels in amorphous oxides were 0.9 eV from measured absorption, photoemission and detrapping energies (root mean square), which misses our bar of 0.6, though an absorption also has the attraction that these leave out. The error in a change was 1.2 eV, against 2.1 for predicting none. HSE06's thermodynamic levels in two silicate glasses failed against redox potentials in melts: under 80% of pairs were in order, and changes were worse than predicting none. A melt compensates each charge and these cells don't, and the errors follow the defect's charge, by about 1 eV for each unit.", "definitions": "A level is the Fermi level at which two relaxed charges are equal in energy, whatever barrier lies between them. A vertical level keeps the atoms of its first charge, and has no attraction between electron and hole. Each method's edges are its own highest filled and lowest empty levels of the same cell with nothing added. They can be tail states, and they and the film's own traps can lie on the miscoordinated atoms that a fast quench leaves. U is the level at which a charge gains an electron less that at which it loses one. It is given only at sites where every carrier is on or beside the defect, and the spin on the Sr changes in both steps with no bond between anions made or broken, so its mean needn't be the difference of the mean levels. A carrier counts as spread if under about half of it lies in a sphere of 15 atoms' volume. So small a cell can't hold a shallow, hydrogen-like state. A state with no unpaired electron is spin-restricted. Each method has its own state of each charge, which is the lowest that it found, except that one with a spread carrier has to be 0.7 eV lower to count, and one with a carrier trapped elsewhere 0.5 eV. Charges that weren't tried can be lower, as the film itself can trap further carriers. A bond is any contact within 0.45 Å of the covalent radii's sum that no third atom bridges at over 80°. Formation energies have the Fermi level at the method's own valence edge, and exchange atoms with fcc Sr and ω-Zr. They leave out what the glass itself gained, where undoing the defect shows a gain. If the Sr held all the change, its formal valence would be the charge plus 4. An atom's spin or share is that in its Voronoi cell.", "charges_tried": ["0", "−1", "−2"], "site": "4 of 6", "place_angstrom": [9.49, 1.45, 2.2], "bonds_of_the_Zr_that_was_there_in_r2scan": "O at 2.06, O at 2.08, O at 2.13, O at 2.15, O at 2.16, O at 2.21, O at 2.23 Å", "the_host_cells_atoms_by_number_of_bonds_in_r2scan": {"O": {"2": 1, "3": 39, "4": 31, "5": 1}, "Zr": {"5": 1, "6": 10, "7": 18, "8": 6, "9": 1}}, "structure_before_relaxing_made_from_the_r2scan_host": {"lattice_angstrom": [[11.041, -0.107, 0.122], [-0.105, 10.782, 0.028], [0.122, 0.026, 10.953]], "positions_angstrom": {"O1": [5.51, 8.08, 8.32], "O2": [8.86, 9.59, 6.84], "O3": [7.61, 2.28, 3.08], "O4": [1.16, 2.98, 8.62], "O5": [11.15, 0.5, 3.02], "O6": [10.38, 8.75, 3.16], "O7": [1.52, 3.02, 2.98], "O8": [6.47, 6.99, 5.69], "O9": [3.62, 4.67, 4.07], "O10": [1.68, 5.75, 6.64], "O11": [10.13, 2.62, 3.97], "O12": [0.01, 10.02, 5.31], "O13": [8.97, 2.96, 6.81], "O14": [3.44, 6.19, 1.74], "O15": [5.95, 10.81, 1.0], "O16": [10.96, 1.45, 0.61], "O17": [1.36, 7.7, 2.43], "O18": [6.65, 10.37, 7.87], "O19": [3.98, 9.47, 10.57], "O20": [6.3, 4.5, 7.44], "O21": [0.98, 7.93, 10.6], "O22": [0.72, 5.46, 1.34], "O23": [4.55, 5.43, 10.55], "O24": [4.47, 9.23, 6.11], "O25": [5.47, 8.26, 1.84], "O26": [9.02, 11.32, 9.09], "O27": [6.74, 1.75, 6.03], "O28": [7.2, 5.17, 1.77], "O29": [3.93, 6.95, 5.13], "O30": [5.68, 6.32, 3.46], "O31": [2.52, 0.99, 10.52], "O32": [7.64, -1.32, 10.39], "O33": [5.76, 2.84, 0.75], "O34": [9.82, 8.29, 8.94], "O35": [1.56, 7.88, 5.03], "O36": [2.75, 9.08, 8.3], "O37": [1.91, 10.08, 1.52], "O38": [4.08, 3.5, 6.29], "O39": [7.22, 4.72, 9.86], "O40": [0.88, 5.55, 4.19], "O41": [8.94, 8.22, 0.98], "O42": [7.56, 8.13, 3.37], "O43": [6.88, 9.59, 5.28], "O44": [6.84, 4.45, 4.73], "O45": [9.06, 0.79, 5.12], "O46": [0.67, 7.89, 7.31], "O47": [8.34, 10.53, 2.71], "O48": [5.5, -0.41, 3.36], "O49": [9.83, 6.15, 10.54], "O50": [5.21, 0.97, 9.47], "O51": [3.99, 3.34, 8.91], "O52": [4.86, 1.91, 4.15], "O53": [9.47, 3.35, 9.7], "O54": [9.57, 6.08, 2.7], "O55": [1.84, 5.56, 9.3], "O56": [7.26, 2.23, 8.6], "O57": [9.19, 7.46, 5.36], "O58": [6.47, 7.07, 10.67], "O59": [8.13, 1.59, 0.54], "O60": [2.18, 0.72, 4.27], "O61": [10.13, 5.5, 7.65], "O62": [3.83, 1.21, 1.72], "O63": [4.37, 0.84, 7.04], "O64": [9.39, 4.86, 4.84], "O65": [3.43, 8.74, 3.34], "O66": [2.5, 3.34, 0.59], "O67": [1.54, 2.87, 5.88], "O68": [10.7, 0.94, 7.19], "O69": [9.55, 3.51, 1.63], "O70": [7.68, 6.7, 8.24], "O71": [0.52, 10.59, 9.18], "O72": [4.08, 5.98, 7.49], "Zr73": [10.72, 9.62, 7.65], "Zr74": [2.8, 7.58, 6.77], "Zr75": [7.3, 9.25, 1.59], "Zr76": [3.0, 2.78, 4.47], "Zr77": [8.45, 4.33, 8.25], "Zr78": [0.15, 6.69, 9.0], "Zr79": [5.44, 2.51, 7.7], "Zr80": [7.26, 0.61, 10.04], "Zr81": [8.38, 7.53, 10.12], "Zr82": [1.66, 1.44, 1.62], "Zr83": [7.89, 3.7, 0.48], "Zr84": [10.78, 4.38, 3.03], "Zr85": [10.85, 1.71, 9.5], "Zr86": [5.32, 11.05, 5.41], "Zr87": [4.04, 9.83, 1.67], "Zr88": [5.87, 1.57, 2.38], "Zr89": [5.1, 5.24, 5.52], "Zr90": [5.41, 8.26, 4.19], "Zr91": [10.85, 6.29, 5.84], "Zr92": [1.23, 9.45, 3.61], "Zr93": [1.96, 9.71, 10.28], "Zr94": [7.88, 6.15, 3.91], "Zr95": [2.4, 4.1, 7.58], "Zr96": [9.0, 9.47, 4.52], "Zr97": [2.4, 5.25, 0.23], "Zr98": [5.48, 6.19, 1.32], "Zr99": [2.59, 6.54, 3.58], "Zr100": [8.26, 3.01, 4.91], "Zr101": [0.26, 1.38, 5.06], "Zr102": [7.15, 8.35, 7.05], "Zr103": [4.1, 2.28, 10.67], "Zr104": [10.69, 7.28, 1.55], "Zr105": [8.44, 0.9, 7.16], "Zr106": [4.62, 9.93, 8.41], "Zr107": [5.67, 6.0, 8.92], "Sr108": [9.49, 1.45, 2.2]}}, "gap_in_hse06_ev": 4.98, "gap_in_r2scan_ev": 3.82, "levels": [{"charges": "0/−1", "above_valence_edge_in_hse06_ev": 1.83, "below_conduction_edge_in_hse06_ev": 3.15, "above_valence_edge_in_r2scan_ev": 0.83, "notes_on_hse06": ["Here a carrier lies mainly on the film's atoms beyond the defect's first neighbours at charge −1, in a trap that the film has anyway or that the defect made."]}, {"charges": "−1/−2", "above_valence_edge_in_hse06_ev": 1.16, "below_conduction_edge_in_hse06_ev": 3.81, "above_valence_edge_in_r2scan_ev": 0.46, "notes_on_hse06": ["Here a carrier lies mainly on the film's atoms beyond the defect's first neighbours at charge −1, in a trap that the film has anyway or that the defect made."]}, {"charges": "0/−2", "above_valence_edge_in_hse06_ev": 1.49, "below_conduction_edge_in_hse06_ev": 3.48, "above_valence_edge_in_r2scan_ev": 0.65}], "states_in_hse06": [{"charge": "0", "unpaired_electrons": 0, "carriers": "on or beside the defect", "lowest_of_the_charges_tried_at_fermi_levels": "below 1.49 eV", "formation_energy_in_r2scan_ev": 6.09, "bonds_of_the_added_Sr": "O at 2.32, O at 2.40, O at 2.42, O at 2.49, O at 2.51, O at 2.59, O at 2.65, O at 2.75, O at 2.94 Å", "new_bonds_between_anions": ["O5–O60 at 1.45 Å"], "other_minima": [{"uncorrected_energy_over_this_in_hse06_ev": 0.15, "unpaired_electrons": 0}, {"uncorrected_energy_over_this_in_hse06_ev": 0.85, "unpaired_electrons": 2, "carriers": "some away from the defect"}], "unpaired_electrons_tried_in_either_method": [0, 2], "starts": {"HSE06": 4, "r²SCAN": 18}, "largest_force_ev_per_angstrom": 0.017, "relaxed_positions_of_atoms_that_moved_over_0.15_angstrom": {"O3": [7.52, 2.44, 3.11], "O5": [11.9, 0.63, 3.46], "O6": [10.25, 9.46, 3.24], "O7": [1.63, 3.11, 2.87], "O11": [10.26, 2.65, 4.16], "O12": [0.44, 10.21, 5.57], "O15": [5.88, 10.64, 0.92], "O16": [11.2, 1.41, 0.51], "O17": [1.03, 7.72, 2.55], "O31": [2.7, 0.98, 10.43], "O47": [7.7, 10.53, 2.81], "O48": [5.24, -0.46, 3.42], "O57": [9.32, 7.51, 5.22], "O59": [7.94, 1.58, 0.55], "O60": [2.24, 0.74, 3.77], "O62": [3.94, 1.16, 1.62], "O65": [3.28, 8.65, 3.3], "O67": [1.66, 2.78, 5.85], "O68": [10.59, 0.99, 7.32], "Zr75": [7.21, 9.12, 1.54], "Zr76": [3.06, 2.94, 4.37], "Zr82": [1.85, 1.53, 1.46], "Zr88": [6.05, 1.37, 2.34], "Zr96": [8.75, 9.45, 4.52], "Zr101": [0.17, 1.48, 5.35], "Zr103": [4.26, 2.28, 10.65], "Zr104": [10.68, 7.11, 1.35], "Sr108": [9.59, 1.14, 2.27]}}, {"charge": "−1", "unpaired_electrons": 1, "carriers": "some trapped elsewhere in the film", "formation_energy_in_r2scan_ev": 6.92, "correction_included_in_hse06_ev": 0.12, "bonds_of_the_added_Sr": "O at 2.27, O at 2.40, O at 2.41, O at 2.43, O at 2.45, O at 2.51, O at 2.53, O at 2.99 Å", "atoms_with_most_spin": [{"atom": "O60", "spin": 0.63, "from_the_added_atom_angstrom": 4.4, "bonds": "Zr at 2.22, Zr at 2.37, Zr at 2.37 Å"}, {"atom": "O5", "spin": 0.38, "from_the_added_atom_angstrom": 2.5, "bonds": "Zr at 2.16, Zr at 2.17, Zr at 2.23, Sr at 2.45 Å"}], "other_minima": [{"uncorrected_energy_over_this_in_hse06_ev": 0.17, "unpaired_electrons": 1}, {"uncorrected_energy_over_this_in_hse06_ev": 0.3, "unpaired_electrons": 1}], "unpaired_electrons_tried_in_either_method": [1], "starts": {"HSE06": 4, "r²SCAN": 12}, "largest_force_ev_per_angstrom": 0.021, "relaxed_positions_of_atoms_that_moved_over_0.15_angstrom": {"O3": [7.5, 2.41, 3.11], "O5": [11.64, 0.51, 3.22], "O6": [10.32, 8.96, 3.07], "O11": [10.27, 2.68, 4.12], "O16": [11.18, 1.41, 0.43], "O31": [2.68, 0.96, 10.43], "O33": [5.65, 2.94, 0.87], "O47": [7.98, 10.43, 2.85], "O59": [7.89, 1.69, 0.49], "O60": [2.21, 0.66, 4.43], "Zr82": [1.75, 1.49, 1.48], "Sr108": [9.55, 1.26, 2.18]}}, {"charge": "−2", "unpaired_electrons": 0, "lowest_of_the_charges_tried_at_fermi_levels": "above 1.49 eV", "formation_energy_in_r2scan_ev": 7.38, "correction_included_in_hse06_ev": 0.36, "bonds_of_the_added_Sr": "O at 2.36, O at 2.42, O at 2.43, O at 2.54, O at 2.54, O at 2.55, O at 2.59, O at 2.84, O at 2.86 Å", "other_minima": [{"uncorrected_energy_over_this_in_hse06_ev": 0.35, "unpaired_electrons": 0}], "unpaired_electrons_tried_in_either_method": [0], "starts": {"HSE06": 3, "r²SCAN": 10}, "largest_force_ev_per_angstrom": 0.011, "relaxed_positions_of_atoms_that_moved_over_0.15_angstrom": {"O1": [5.68, 8.03, 8.32], "O2": [8.85, 9.8, 6.54], "O3": [7.54, 2.54, 2.9], "O4": [1.34, 2.89, 8.52], "O5": [11.87, 0.57, 3.28], "O6": [10.14, 9.31, 3.24], "O9": [3.65, 4.88, 4.11], "O10": [1.52, 5.87, 6.9], "O11": [10.32, 2.66, 4.15], "O12": [0.39, 10.2, 5.51], "O13": [8.72, 3.03, 6.71], "O15": [5.84, 10.66, 0.97], "O16": [11.19, 1.42, 0.4], "O17": [1.01, 7.72, 2.52], "O18": [6.77, 10.28, 7.97], "O21": [0.96, 7.92, 10.44], "O24": [4.18, 9.28, 6.07], "O25": [5.34, 8.25, 1.94], "O26": [9.09, 11.26, 8.91], "O27": [6.43, 1.62, 6.03], "O28": [7.14, 5.24, 1.95], "O31": [2.73, 0.92, 10.41], "O33": [5.73, 2.75, 0.92], "O34": [9.26, 8.37, 8.46], "O35": [1.39, 7.83, 5.09], "O36": [2.88, 8.98, 8.35], "O37": [1.85, 10.01, 1.35], "O39": [7.25, 4.56, 10.05], "O43": [6.71, 9.42, 5.43], "O45": [8.8, 0.9, 4.94], "O46": [0.62, 8.07, 7.47], "O47": [7.64, 10.59, 2.78], "O48": [5.2, -0.43, 3.52], "O49": [9.93, 6.25, 10.39], "O50": [5.38, 0.94, 9.51], "O52": [4.86, 2.12, 3.96], "O53": [9.66, 3.33, 9.48], "O58": [6.59, 7.1, 10.86], "O60": [2.71, 1.0, 4.98], "O63": [4.29, 0.77, 7.33], "O65": [3.19, 8.72, 3.34], "O66": [2.65, 3.28, 0.58], "O67": [1.59, 3.17, 5.83], "O68": [10.64, 1.14, 7.09], "O70": [7.64, 6.46, 8.37], "Zr73": [10.62, 9.77, 7.57], "Zr75": [7.16, 9.13, 1.51], "Zr76": [3.07, 3.04, 4.34], "Zr78": [0.3, 6.56, 8.81], "Zr80": [7.39, 0.57, 9.96], "Zr82": [1.76, 1.46, 1.45], "Zr83": [7.76, 3.61, 0.81], "Zr86": [4.51, 11.25, 5.38], "Zr88": [6.01, 1.34, 2.46], "Zr90": [5.32, 8.33, 4.35], "Zr92": [1.03, 9.46, 3.63], "Zr96": [8.59, 9.6, 4.46], "Zr100": [8.31, 3.02, 4.76], "Zr101": [0.53, 1.53, 5.18], "Zr102": [7.42, 8.3, 7.11], "Zr103": [4.26, 2.19, 10.67], "Zr104": [10.65, 7.13, 1.33], "Zr105": [8.29, 0.96, 7.01], "Zr106": [4.74, 9.88, 8.49], "Sr108": [9.62, 1.14, 2.23]}}]}